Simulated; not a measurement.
{"material": "AlN with Mg on 8.33% of the cation sites and Hf on 8.33% of the cation sites, as a (0001) film at +2% biaxial strain", "series": ["AlN with 4 Mg on cation sites and 4 X on cation sites, in a cell of 48 formula units, as a film at +2% strain: the element X changes", "AlN with 4 Mg on cation sites and 4 Hf on cation sites, in a cell of 48 formula units, as a film: the strain changes", "AlN with 4 X on cation sites and 4 Hf on cation sites, in a cell of 48 formula units, as a film at +2% strain: the element X changes", "AlN with n Mg on cation sites and n Hf on cation sites, in a cell of 48 formula units, as a film at +2% strain: the number n changes"], "method": "Plane-wave PAW DFT in our DFT code, with static nuclei, in a neutral periodic cell of 48 formula units, Al40Mg4Hf4N48. Structures were searched with the learned potential PET-MAD, which also proposed the steps, and relaxed on r²SCAN+rVV10's forces at the k-point (¼, ¼, ¼). Values in r²SCAN, PBEsol and LDA are each relaxed again in that functional, on its own lattice, and HSE06's are single points on the r²SCAN+rVV10 structures. Energies, gaps and charges are taken on four k-points that include Γ, after a search for lower electronic states, which also tries spin in the main method, and in the others if the gap is narrow. A gap is between the last filled and the first empty level there, a defect's included. The smooth cutoff is centred at 570 eV, or 510 eV in HSE06. The film is a bulk cell with no surfaces, whose plane is held at this strain from the same composition's stress-free wurtzite phase (positive is tensile). Its height is free. The cations are in one fixed quasi-random arrangement. Coordinations are Hoppe's effective ones, with their weighted bond lengths. The dopants' and vacancies' sites aren't searched again in the reversed state, so it can differ in energy. Uniform reversal is a climbing elastic band on which the columns of atoms along c are held in step. The atoms are otherwise free. A barrier is its top over the starting state. That top wasn't tested for a second unstable direction, so a lower way may lie beside it. The polarisation is half the charge that a reversal moves along c, by Berry phases. Those phases, and the images' and the reversed state's energies, are at (¼, ¼, ¼). The steepest slope is the field along c at which the band's own path would run downhill throughout. Nothing is relaxed in a field, so it only estimates the intrinsic coercive field. Real films switch by nuclei and moving walls, at lower fields. The free path holds no atoms, and its barrier depends on the cell's size. It was searched with PET-MAD, on which its way between the saddles rests. The other methods have only the saddle that is highest in the main one.", "known_errors": ["The checks against measurements give mean differences, for r²SCAN+rVV10 unless another method is named. Our marks were set beforehand. A value's is in brackets, and changes between compositions or stresses have to be within 50% of their size, with 80% going the right way.", "The polarisation, against the remanent one of AlScN, AlBN, AlYN, AlGdN, GaScN and ZnMgO films: 7% off on 15 values (mark 10%); the changes are 37% off; 6 of 6 go the right way. This met our marks.", "The steepest slope of a uniform reversal's energy against its polarisation, in stress-free cells, against alloy films' coercive fields: 4.0 times as large on 9 values (mark 50%). This missed our marks. In clamped AlScN it's 6 times. Films switch by nuclei and moving walls.", "That slope's relative changes, against those of coercive fields: the changes are 39% off; 12 of 14 go the right way. This met our marks.", "Barriers have no measured values. Other dopants weren't checked, nor the effects of vacancies.", "VASP's r²SCAN+rVV10 differs by 1% on 6 barriers (of 228 meV per formula unit on average).", "In undoped crystals, on 24 barriers (of 409 meV per formula unit on average), the differences from the RPA are 3% for r²SCAN+rVV10, 4% for r²SCAN, 8% for PBEsol, 4% for LDA and 2% for HSE06.", "The free path is searched twice, the second time harder, and the lower sound one is kept. ", "Our DFT code warns that the Berry phases' mesh is coarse, but 2×2×4 k-points changed 7 polarisations by 0.2% at most.", "Another quasi-random arrangement of the dopants changed 12 uniform barriers by 4% on average, and 19 meV per formula unit at most."], "starting_state": {"r²SCAN+rVV10": {"a_A": 3.234, "c_A": 4.916, "c_over_a": 1.52, "mean_u": 0.394, "least_and_most_buckling_of_a_column_A": [0.29, 0.59], "volume_per_cation_site_A3": 22.27, "by_element": {"Al": {"coordination": 4.0, "bond_A": 1.913, "bader_charge_e": 2.5}, "Mg": {"coordination": 4.0, "bond_A": 2.077, "bader_charge_e": 1.7}, "Hf": {"coordination": 4.1, "bond_A": 2.056, "bader_charge_e": 2.34}, "N": {"coordination": 3.9, "bond_A": 1.931, "bader_charge_e": -2.42}}, "mean_stress_in_the_plane_GPa": 7.5}, "gap_eV": {"r²SCAN+rVV10": 3.09, "HSE06": 3.87}}, "uniform_reversal": {"by the layered hexagonal structure": {"motion": "Each buckled layer flattens, and buckles the other way.", "barrier_meV_per_formula_unit": {"r²SCAN+rVV10": 191.8, "r²SCAN": 199.9, "PBEsol": 162.3, "LDA": 160.4, "HSE06": 193.1}, "polarisation_uC_per_cm2": {"r²SCAN+rVV10": 113.1, "r²SCAN": 113.4, "PBEsol": 111.2, "LDA": 112.5}, "steepest_slope_as_a_field_there_and_back_MV_per_cm": {"r²SCAN+rVV10": [20.6, 20.3], "r²SCAN": [21.2, 20.9], "PBEsol": [17.7, 17.4], "LDA": [17.9, 17.7]}, "reversed_state's_energy_meV_per_formula_unit": {"r²SCAN+rVV10": 1.6, "r²SCAN": 1.8, "PBEsol": 1.8, "LDA": 1.4}, "r²SCAN+rVV10": {"anions'_mean_travel_against_the_cations_A": 1.036, "effective_charge_of_an_anion_over_that_travel_e": -3.04, "images": {"charge_switched_uC_per_cm2": [0.0, 8.2, 19.1, 34.2, 53.4, 79.7, 113.0, 144.8, 170.5, 190.4, 205.5, 217.4, 226.2], "energy_meV_per_formula_unit": [0.0, 10.8, 39.6, 82.4, 128.4, 171.9, 191.8, 173.7, 132.5, 86.0, 44.1, 12.9, 1.6], "largest_force_left_eV_per_A": 0.03}}, "top": {"r²SCAN+rVV10": {"a_A": 3.234, "c_A": 4.369, "c_over_a": 1.351, "mean_u": 0.4993, "least_and_most_buckling_of_a_column_A": [0.0, 0.03], "volume_per_cation_site_A3": 19.79, "by_element": {"Al": {"coordination": 3.9, "bond_A": 1.885, "bader_charge_e": 2.52}, "Mg": {"coordination": 4.5, "bond_A": 2.029, "bader_charge_e": 1.7}, "Hf": {"coordination": 4.5, "bond_A": 2.037, "bader_charge_e": 2.33}, "N": {"coordination": 3.9, "bond_A": 1.904, "bader_charge_e": -2.44}}, "mean_stress_in_the_plane_GPa": -16.8}, "gap_eV": {"r²SCAN+rVV10": 2.37, "HSE06": 3.13}}}}, "lowest_free_path_found": {"search": "PET-MAD relaxed 10 paths, towards 1 reversed state. The one that was kept, by its r²SCAN+rVV10 top, began as the route by the layered hexagonal structure, taken by single columns. It has 18 high summits in PET-MAD, of which r²SCAN+rVV10 refined 1.", "barrier_meV_per_formula_unit": {"r²SCAN+rVV10": 71.0, "r²SCAN": 68.7, "PBEsol": 68.0, "LDA": 70.4, "HSE06": 68.7}, "r²SCAN+rVV10": {"barrier_eV_per_cell": 3.41, "barrier_over_the_lowest_uniform_one": 0.37, "columns_at_the_top": {"under a fifth of the way": 15, "on their way": 1, "over four fifths of the way": 8}}, "top": {"r²SCAN+rVV10": {"a_A": 3.234, "c_A": 4.942, "c_over_a": 1.528, "mean_u": 0.4691, "least_and_most_buckling_of_a_column_A": [-0.59, 0.61], "volume_per_cation_site_A3": 22.39, "by_element": {"Al": {"coordination": 3.9, "bond_A": 1.903, "bader_charge_e": 2.5}, "Mg": {"coordination": 3.9, "bond_A": 2.077, "bader_charge_e": 1.7}, "Hf": {"coordination": 4.0, "bond_A": 2.052, "bader_charge_e": 2.35}, "N": {"coordination": 3.8, "bond_A": 1.922, "bader_charge_e": -2.42}}, "mean_stress_in_the_plane_GPa": 5.4}, "gap_eV": {"r²SCAN+rVV10": 3.0, "HSE06": 3.78}}}, "changes": {"from": "AlN with Mg on 8.33% of the cation sites and Hf on 8.33% of the cation sites, as a (0001) film at 0% biaxial strain", "the barrier to uniform reversal by the layered hexagonal structure, in meV per formula unit": {"r²SCAN+rVV10": -131.6, "r²SCAN": -129.4, "PBEsol": -127.0, "LDA": -132.3, "HSE06": -129.3, "methods_agree_on_the_sign": "yes"}, "the barrier on the lowest free path found, in meV per formula unit": {"r²SCAN+rVV10": -10.3, "r²SCAN": -9.5, "PBEsol": -10.8, "LDA": -11.5, "HSE06": -9.3, "methods_agree_on_the_sign": "yes"}, "the polarisation that reverses by the layered hexagonal structure, in μC/cm²": {"r²SCAN+rVV10": -11.2, "r²SCAN": -10.9, "PBEsol": -11.9, "LDA": -12.3, "methods_agree_on_the_sign": "yes"}}, "r²SCAN+rVV10_structure_at_the_top_by_the_layered_hexagonal_structure": {"cell_A": [[9.704, 0.0, 0.0], [0.0, 11.205, 0.0], [0.0, 0.0, 8.738]], "fractional_positions": {"Al": "0.0025 0.9995 0.9724; 0.1661 0.2450 0.9728; 0.0006 0.1628 0.2222; 0.1652 0.4106 0.2124; 0.9957 0.9994 0.4746; 0.1611 0.2460 0.4740; 0.9997 0.1647 0.7248; 0.1612 0.4093 0.7345; 0.0029 0.5027 0.9634; 0.1639 0.7569 0.9541; 0.0038 0.6716 0.2226; 0.1655 0.9240 0.2309; 0.9987 0.5019 0.4849; 0.1616 0.7556 0.4917; 0.9998 0.6673 0.7247; 0.1648 0.9233 0.7161; 0.3305 0.0015 0.9721; 0.4985 0.2461 0.9646; 0.3323 0.1681 0.2292; 0.4981 0.4047 0.2150; 0.5051 0.2439 0.4821; 0.3314 0.1652 0.7174; 0.3332 0.4957 0.9628; 0.4984 0.7551 0.9497; 0.4983 0.9286 0.2237; 0.5025 0.7573 0.4974; 0.5009 0.9249 0.7236; 0.8340 0.2475 0.9621; 0.6649 0.1619 0.2150; 0.6706 0.9989 0.4748; 0.8319 0.2450 0.4856; 0.6672 0.1621 0.7319; 0.8368 0.4155 0.7253; 0.6649 0.4993 0.9535; 0.8389 0.7513 0.9624; 0.8361 0.9213 0.2155; 0.6692 0.4992 0.4955; 0.8376 0.7540 0.4856; 0.6714 0.6702 0.7246; 0.8345 0.9194 0.7316", "Mg": "0.3335 0.0026 0.4742; 0.5042 0.4087 0.7322; 0.3313 0.6691 0.7268; 0.6667 0.9984 0.9729", "Hf": "0.3279 0.6695 0.2175; 0.3328 0.4918 0.4880; 0.8361 0.4132 0.2234; 0.6671 0.6719 0.2238", "N": "0.9999 0.0021 0.2225; 0.1621 0.2481 0.2207; 0.9969 0.1649 0.4752; 0.1503 0.4092 0.4721; 0.9981 0.0023 0.7241; 0.1632 0.2471 0.7257; 0.9985 0.1662 0.9715; 0.1642 0.4139 0.9736; 0.0126 0.5082 0.2219; 0.1566 0.7608 0.2221; 0.0000 0.6653 0.4771; 0.1559 0.9157 0.4739; 0.0006 0.4999 0.7262; 0.1560 0.7578 0.7236; 0.0021 0.6661 0.9698; 0.1658 0.9189 0.9729; 0.3304 0.0043 0.2184; 0.5009 0.2435 0.2222; 0.3313 0.1810 0.4725; 0.5151 0.4095 0.4683; 0.3308 0.0013 0.7280; 0.5008 0.2360 0.7240; 0.3315 0.1684 0.9739; 0.5006 0.4156 0.9771; 0.3323 0.4865 0.2195; 0.4974 0.7658 0.2231; 0.3331 0.6746 0.4727; 0.5092 0.9159 0.4754; 0.3231 0.4917 0.7246; 0.5105 0.7554 0.7236; 0.3318 0.6651 0.9721; 0.4895 0.9143 0.9712; 0.6693 0.9989 0.2281; 0.8340 0.2383 0.2236; 0.6702 0.1648 0.4737; 0.8347 0.4159 0.4778; 0.6711 0.9995 0.7188; 0.8341 0.2508 0.7238; 0.6685 0.1757 0.9727; 0.8358 0.4176 0.9706; 0.6549 0.4944 0.2225; 0.8455 0.7560 0.2244; 0.6686 0.6662 0.4776; 0.8349 0.9154 0.4738; 0.6779 0.5053 0.7260; 0.8357 0.7511 0.7233; 0.6678 0.6677 0.9700; 0.8443 0.9115 0.9729"}}, "run_times": ["one route's r²SCAN+rVV10 relaxations and elastic bands in our DFT code, with starts and steps from PET-MAD (96 atoms): 616 s on 8 vCPUs (AMD EPYC 9755).", "a search for paths with PET-MAD, and its r²SCAN+rVV10 saddles in our DFT code, 2 runs (96 atoms): 2,787 to 4,879 s each on 16 vCPUs (AMD EPYC 9755, Intel Xeon 6975P-C).", "r²SCAN+rVV10 single points in our DFT code, with a search for lower electronic states and Bader charges (96 atoms): 434 s on 8 vCPUs (AMD EPYC 9755).", "the phases, bands and saddle relaxed again in r²SCAN, in our DFT code, with steps from PET-MAD (96 atoms): 590 s on 8 vCPUs (AMD EPYC 9755).", "r²SCAN single points in our DFT code, with a search for lower electronic states (96 atoms): 244 s on 8 vCPUs (AMD EPYC 9755).", "the phases, bands and saddle relaxed again in PBEsol, in our DFT code, with steps from PET-MAD (96 atoms): 287 s on 8 vCPUs (AMD EPYC 9755).", "PBEsol single points in our DFT code, with a search for lower electronic states (96 atoms): 46 s on 8 vCPUs (AMD EPYC 9755).", "the phases, bands and saddle relaxed again in LDA, in our DFT code, with steps from PET-MAD (96 atoms): 291 s on 8 vCPUs (AMD EPYC 9755).", "LDA single points in our DFT code, with a search for lower electronic states (96 atoms): 41 s on 8 vCPUs (AMD EPYC 9755).", "HSE06 single points in our DFT code, with a search for lower electronic states (96 atoms): 26 s on one H100.", "r²SCAN+rVV10 single points in our DFT code, with a search for lower electronic states and Berry phases (96 atoms): 444 s on 8 vCPUs (AMD EPYC 9755).", "r²SCAN single points in our DFT code, with a search for lower electronic states and Berry phases (96 atoms): 408 s on 8 vCPUs (AMD EPYC 9755).", "PBEsol single points in our DFT code, with a search for lower electronic states and Berry phases (96 atoms): 127 s on 8 vCPUs (AMD EPYC 9755).", "LDA single points in our DFT code, with a search for lower electronic states and Berry phases (96 atoms): 87 s on 8 vCPUs (AMD EPYC 9755)."]}